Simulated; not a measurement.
{"formula": "SrTiPd2", "space_group": "P4/mmm", "property": "Bader charges", "method": {"name": "r²SCAN, with Bader's analysis of the density", "program": "our DFT code", "known_error": "In our tests on over 100 crystals, our DFT code's and VASP's mean charges of an element differed by 0.01 e in the median, and by about 0.3 e at most, in perchlorates, where our DFT code's match a calculation with all the electrons."}, "notes": ["A Bader charge is not an oxidation state: in a salt it's usually smaller, and in an alloy it also counts how the atoms share the space.", "Our own script averages the atoms' charges, and gives any maximum of the density on a bond between two like atoms of a non-metal or metalloid to those atoms.", "Electrons between the atoms, as in an electride, count as an atom's unless the density has a maximum there."], "structure": {"cell": {"a": 3.287, "c": 7.412}, "sites": [["Sr", "1a", 0, 0, 0], ["Ti", "1b", 0, 0, 0.5], ["Pd", "2h", 0.5, 0.5, 0.3139]], "relaxed_in": "r²SCAN", "starting_structure": "a calculated one from the Alexandria database"}, "values": {"mean_charges_e": {"Sr": 1.23, "Ti": 1.49, "Pd": -1.36}, "mean_basin_volumes_Å3": {"Sr": 18.7, "Ti": 10.5, "Pd": 25.4}}, "ground_state": {"method": "r²SCAN", "program": "our DFT code", "energy_above_hull_meV_per_atom": 100, "magnetic_order": "none"}, "run_times": {"this_property": ["Our DFT code, r²SCAN single point with Bader charges (4 atoms, 2,700 k-points): 34 s on 4 vCPUs (Intel Xeon)."]}}